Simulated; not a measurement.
{"series": "Rh in conducting carbides, on a non-metal's site", "what_changes": "the host", "about": "These values are gathered from the members' own records, and the series may have further members that aren't given here. A pair of members is compared in the methods that have both. The methods disagree on it if two put it in opposite orders, each by more than any stated margin, and it's otherwise too close to tell if one is within that margin. Signs are counted likewise. A percentage is null where the mean size is within the margin. Agreement between methods doesn't show that they're right.", "quantities": [{"quantity": "the solution energy from the guest's element, with the replaced atom going to its own pure element, in eV", "methods_and_checks": [{"for": ["TiC (C site)", "Ti₂AlC (C site)", "Ti₃SiC₂ (C site)", "Ti₃SiC₂ (Si site)", "V₂AlC (C site)", "ZrC (C site)", "NbC (C site)", "Mo₂C (C site)", "hexagonal MoC (C site)", "HfC (C site)", "TaC (C site)", "Ta₂AlC (C site)", "Ta₂C (C site)", "WC (C site)", "W₂C (C site)"], "about": "Calculated in the DFT code at 0 K, at r²SCAN's structures, which began from a learned potential's search. The other methods are single points. These solution energies haven't been checked against measurements."}, {"for": ["VC (C site)"], "about": "The other methods are single points. These solution energies haven't been checked against measurements."}], "members": [{"member": "TiC (C site)", "r²SCAN": 5.08, "PBEsol": 5.07, "RPBE": 4.76, "optB86b-vdW": 5.07}, {"member": "Ti₂AlC (C site)", "r²SCAN": 4.94, "PBEsol": 4.82, "RPBE": 4.53, "optB86b-vdW": 4.77}, {"member": "Ti₃SiC₂ (C site)", "r²SCAN": 4.88, "PBEsol": 4.91, "RPBE": 4.55, "optB86b-vdW": 4.87}, {"member": "Ti₃SiC₂ (Si site)", "r²SCAN": 0.14, "PBEsol": 0.79, "RPBE": 0.29, "optB86b-vdW": 0.57}, {"member": "VC (C site)"}, {"member": "V₂AlC (C site)", "r²SCAN": 5.24, "PBEsol": 5.3, "RPBE": 4.87, "optB86b-vdW": 5.14}, {"member": "ZrC (C site)", "r²SCAN": 4.32, "PBEsol": 4.42, "RPBE": 4.2, "optB86b-vdW": 4.36}, {"member": "NbC (C site)", "note": "Its own record lists a doubt.", "r²SCAN": 3.33, "PBEsol": 3.45, "RPBE": 3.3, "optB86b-vdW": 3.39}, {"member": "Mo₂C (C site)", "r²SCAN": 4.72, "PBEsol": 5.08, "RPBE": 4.74, "optB86b-vdW": 4.84}, {"member": "hexagonal MoC (C site)", "r²SCAN": 6.38, "PBEsol": 6.54, "RPBE": 6.19, "optB86b-vdW": 6.38}, {"member": "HfC (C site)", "r²SCAN": 4.91, "PBEsol": 4.98, "RPBE": 4.67, "optB86b-vdW": 4.88}, {"member": "TaC (C site)", "r²SCAN": 4.07, "PBEsol": 4.09, "RPBE": 3.99, "optB86b-vdW": 4.03}, {"member": "Ta₂AlC (C site)", "note": "Its own record lists a doubt.", "r²SCAN": 5.84, "PBEsol": 5.82, "RPBE": 5.51, "optB86b-vdW": 5.69}, {"member": "Ta₂C (C site)", "r²SCAN": 6.47, "PBEsol": 6.32, "RPBE": 6.08, "optB86b-vdW": 6.25}, {"member": "WC (C site)", "r²SCAN": 7.53, "PBEsol": 7.57, "RPBE": 7.26, "optB86b-vdW": 7.41}, {"member": "W₂C (C site)", "r²SCAN": 4.16, "PBEsol": 4.49, "RPBE": 4.18, "optB86b-vdW": 4.24}]}, {"quantity": "the migration barrier of the guest and a vacancy as a pair, along the easiest direction, in eV", "methods_and_checks": [{"for": ["TiC (C site)", "Ti₃SiC₂ (Si site)", "ZrC (C site)", "NbC (C site)", "hexagonal MoC (C site)", "HfC (C site)", "TaC (C site)", "WC (C site)"], "about": "Calculated in the DFT code at 0 K, at r²SCAN's structures, which began from a learned potential's search. The other methods are single points. In compounds, activation energies were on average 51% off the measured ones, and 9 of 10 were too high. That misses our mark for the values."}, {"for": ["VC (C site)"], "about": "The other methods are single points. In compounds, activation energies were on average 51% off the measured ones, and 9 of 10 were too high. That misses our mark for the values."}], "members": [{"member": "TiC (C site)", "r²SCAN": 2.63, "PBEsol": 2.49, "RPBE": 2.35, "optB86b-vdW": 2.57}, {"member": "Ti₃SiC₂ (Si site)", "note": "Its own record lists a doubt.", "r²SCAN": 0.74, "PBEsol": 0.8, "RPBE": 0.75, "optB86b-vdW": 0.75}, {"member": "VC (C site)"}, {"member": "ZrC (C site)", "r²SCAN": 2.76, "PBEsol": 2.55, "RPBE": 2.43, "optB86b-vdW": 2.7}, {"member": "NbC (C site)", "note": "Its own record lists a doubt.", "r²SCAN": 2.78, "PBEsol": 2.72, "RPBE": 2.53, "optB86b-vdW": 2.74}, {"member": "hexagonal MoC (C site)", "note": "A host atom's hop limits the path, and atoms can take wrong sites well under its top. Cycles with two host atoms on wrong sites weren't tried, so the barrier is an upper bound. Its own record lists a doubt.", "r²SCAN": 2.96, "PBEsol": 2.87, "RPBE": 2.69, "optB86b-vdW": 2.86}, {"member": "HfC (C site)", "r²SCAN": 3.3, "PBEsol": 3.03, "RPBE": 2.94, "optB86b-vdW": 3.17}, {"member": "TaC (C site)", "r²SCAN": 3.09, "PBEsol": 3.03, "RPBE": 2.83, "optB86b-vdW": 3.03}, {"member": "WC (C site)", "note": "A host atom's hop limits the path, and atoms can take wrong sites well under its top. Cycles with two host atoms on wrong sites weren't tried, so the barrier is an upper bound. Its own record lists a doubt.", "r²SCAN": 3.93, "PBEsol": 3.67, "RPBE": 3.57, "optB86b-vdW": 3.68}]}, {"quantity": "the activation energy at a fixed concentration of vacancies, in eV", "methods_and_checks": [{"for": ["TiC (C site)", "Ti₃SiC₂ (Si site)", "ZrC (C site)", "NbC (C site)", "hexagonal MoC (C site)", "HfC (C site)", "TaC (C site)", "WC (C site)"], "about": "Calculated in the DFT code at 0 K, at r²SCAN's structures, which began from a learned potential's search. The other methods are single points. In compounds, activation energies were on average 51% off the measured ones, and 9 of 10 were too high. That misses our mark for the values."}, {"for": ["VC (C site)"], "about": "The other methods are single points. In compounds, activation energies were on average 51% off the measured ones, and 9 of 10 were too high. That misses our mark for the values."}], "members": [{"member": "TiC (C site)", "r²SCAN": 2.16, "PBEsol": 2.03, "RPBE": 1.88, "optB86b-vdW": 2.1}, {"member": "Ti₃SiC₂ (Si site)", "note": "Its own record lists a doubt.", "r²SCAN": 0.78, "PBEsol": 0.77, "RPBE": 0.76, "optB86b-vdW": 0.77}, {"member": "VC (C site)"}, {"member": "ZrC (C site)", "r²SCAN": 2.48, "PBEsol": 2.22, "RPBE": 2.13, "optB86b-vdW": 2.39}, {"member": "NbC (C site)", "note": "Its own record lists a doubt.", "r²SCAN": 2.79, "PBEsol": 2.71, "RPBE": 2.51, "optB86b-vdW": 2.73}, {"member": "hexagonal MoC (C site)", "note": "A host atom's hop limits the path, and atoms can take wrong sites well under its top. Cycles with two host atoms on wrong sites weren't tried, so the barrier is an upper bound. Its own record lists a doubt.", "r²SCAN": 1.91, "PBEsol": 1.79, "RPBE": 1.69, "optB86b-vdW": 1.79}, {"member": "HfC (C site)", "r²SCAN": 3.01, "PBEsol": 2.7, "RPBE": 2.65, "optB86b-vdW": 2.87}, {"member": "TaC (C site)", "r²SCAN": 2.99, "PBEsol": 2.91, "RPBE": 2.69, "optB86b-vdW": 2.91}, {"member": "WC (C site)", "note": "A host atom's hop limits the path, and atoms can take wrong sites well under its top. Cycles with two host atoms on wrong sites weren't tried, so the barrier is an upper bound. Its own record lists a doubt.", "r²SCAN": 2.77, "PBEsol": 2.51, "RPBE": 2.46, "optB86b-vdW": 2.51}]}, {"quantity": "the binding energy of the lowest pair of the guest and a vacancy, positive where they attract, in eV", "methods_and_checks": [{"for": ["TiC (C site)", "Ti₃SiC₂ (Si site)", "ZrC (C site)", "NbC (C site)", "hexagonal MoC (C site)", "HfC (C site)", "TaC (C site)", "WC (C site)"], "about": "Calculated in the DFT code at 0 K, at r²SCAN's structures, which began from a learned potential's search. The other methods are single points. In compounds, activation energies were on average 51% off the measured ones, and 9 of 10 were too high. That misses our mark for the values."}, {"for": ["VC (C site)"], "about": "The other methods are single points. In compounds, activation energies were on average 51% off the measured ones, and 9 of 10 were too high. That misses our mark for the values."}], "members": [{"member": "TiC (C site)", "r²SCAN": 0.48, "PBEsol": 0.46, "RPBE": 0.47, "optB86b-vdW": 0.47}, {"member": "Ti₃SiC₂ (Si site)", "note": "Its own record lists a doubt.", "r²SCAN": -0.04, "PBEsol": 0.03, "RPBE": -0.01, "optB86b-vdW": -0.01}, {"member": "VC (C site)"}, {"member": "ZrC (C site)", "r²SCAN": 0.29, "PBEsol": 0.33, "RPBE": 0.3, "optB86b-vdW": 0.31}, {"member": "NbC (C site)", "note": "Its own record lists a doubt.", "r²SCAN": -0.01, "PBEsol": 0.01, "RPBE": 0.02, "optB86b-vdW": 0.01}, {"member": "hexagonal MoC (C site)", "note": "A host atom's hop limits the path, and atoms can take wrong sites well under its top. Cycles with two host atoms on wrong sites weren't tried, so the barrier is an upper bound. Its own record lists a doubt.", "r²SCAN": 1.05, "PBEsol": 1.08, "RPBE": 1.0, "optB86b-vdW": 1.08}, {"member": "HfC (C site)", "r²SCAN": 0.28, "PBEsol": 0.33, "RPBE": 0.29, "optB86b-vdW": 0.3}, {"member": "TaC (C site)", "r²SCAN": 0.11, "PBEsol": 0.12, "RPBE": 0.14, "optB86b-vdW": 0.13}, {"member": "WC (C site)", "note": "A host atom's hop limits the path, and atoms can take wrong sites well under its top. Cycles with two host atoms on wrong sites weren't tried, so the barrier is an upper bound. Its own record lists a doubt.", "r²SCAN": 1.16, "PBEsol": 1.16, "RPBE": 1.11, "optB86b-vdW": 1.17}]}]}